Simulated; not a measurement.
{"formula": "NdCrB4", "space_group": "Pbam", "property": "relaxed structure and formation energy", "method": {"name": "r²SCAN", "program": "our DFT code", "known_error": "On magnetic metals in our tests, it missed measured formation enthalpies by 0.08 eV per atom and volumes by 2% on average. Its competing phases and elements may have used one too. Put on one zero, their energies agreed within 0.13 meV per atom in nine of ten, but about one magnetic run in fifty ended in another state."}, "notes": ["A learned potential took the relaxation's first steps, and DFT finished it. No distortion of lower symmetry was looked for, except any that an order of spins or orbitals brings, so the crystal may be unstable against one.", "The hull is built from a list of measured and predicted phases of these elements, in the same method. Most of those were relaxed by a learned potential and then loosely by DFT, which in a few left the potential's cell as it was.", "The states at the Fermi level are averaged over about 0.1 eV.", "A label such as B1 counts that element's sites, in the structure's order.", "Our list of phases has no other structure of this formula, so none was compared.", "Nd is calculated as trivalent, with its 4f electrons held in the core, so their moment and levels are left out. Its PAW file is pslibrary's, regenerated with an added f projector that was set by agreement with VASP.", "Holding 4f in the core leaves false steps in formation energy from one lanthanide to the next. The energy above the hull mostly cancels these steps. r²SCAN puts the magnetic metals Cr, Fe and Co too low in energy beside many of their compounds, so one that has been made can seem unstable, most of all where that element is among its competing phases. In our tests, the formation energies of CoSb, Co₂P, Zr₂Co, HfCo₂, FeGe, FeSi and Cr₃Si lay about 0.1 to 0.2 eV per atom above measured ones, but those of Pt's alloys with Cr or Fe (CrPt₃, FePt, FePt₃ and Fe₃Pt) lay about as far below. A frozen 4f shell overstates the lanthanides' contraction. In our r²SCAN tests against measured cells, insulators' volumes were typically 2% too large with Pr or Nd and 1 to 2% too small with Dy to Tm, against 0.5% too large with Y, La or Lu.", "r²SCAN can give a metal moments that are too large, or that the real one lacks, and can choose the wrong order."], "structure": {"cell": {"a": 6.056, "b": 11.718, "c": 3.564}, "sites": [["Nd", "4g", 0.1221, 0.1516, 0], ["Cr", "4g", 0.1245, 0.4179, 0], ["B", "4h", 0.0252, 0.6882, 0.5], ["B", "4h", 0.1113, 0.5452, 0.5], ["B", "4h", 0.1419, 0.9672, 0.5], ["B", "4h", 0.2227, 0.8171, 0.5]], "relaxed_in": "r²SCAN", "before_relaxation": {"source": "a calculated one from the Materials Project", "space_group": "Pbam", "cell": {"a": 6.036, "b": 11.674, "c": 3.549}, "sites": [["Nd", "4g", 0.1238, 0.1514, 0], ["Cr", "4g", 0.12, 0.4223, 0], ["B", "4h", 0.0229, 0.6888, 0.5], ["B", "4h", 0.1112, 0.5456, 0.5], ["B", "4h", 0.1408, 0.9673, 0.5], ["B", "4h", 0.2233, 0.8185, 0.5]]}}, "values": {"formation_energy_eV_per_atom": -0.568, "energy_above_hull_meV_per_atom": 0, "band_gap_eV": 0.0, "states_at_fermi_level_per_eV_per_atom": 0.05, "unenhanced_sommerfeld_coefficient_mJ_per_K2_per_mol_of_atoms": 0.13, "density_g_per_cm3": 6.29, "volume_Å3_per_atom": 10.54, "magnetic_order_without_4f_moments": "antiferromagnetic", "kind_of_order_is_decided_in_this_method": true, "net_moment_without_4f_moments_μB_per_formula_unit": 0.0, "dimensions_of_bonding": 3, "is_polar": false, "nearest_neighbours_Å": {"B–B": 1.71, "Cr–B": 2.32, "Nd–B": 2.71}, "neighbours": {"Nd": "14 B at 2.71 to 2.82 Å, 4 Cr (2 at 3.12, 1 at 3.14 and 1 at 3.15 Å) and 5 Nd (2 at 3.56, 2 at 3.81 and 1 at 3.85 Å)", "Cr": "10 B (2 at 2.32, 4 at 2.33 and 4 at 2.35 Å), 1 Cr at 2.44 Å and 4 Nd (2 at 3.12, 1 at 3.14 and 1 at 3.15 Å)", "B1": "3 B (1 at 1.76, 1 at 1.83 and 1 at 1.93 Å), 2 Cr at 2.35 Å and 4 Nd (2 at 2.74 and 2 at 2.82 Å)", "B2": "3 B (1 at 1.71, 1 at 1.75 and 1 at 1.76 Å), 4 Cr (2 at 2.32 and 2 at 2.33 Å) and 2 Nd at 2.71 Å", "B3": "3 B (1 at 1.75, 1 at 1.83 and 1 at 1.88 Å), 2 Cr at 2.35 Å and 4 Nd (2 at 2.77 and 2 at 2.80 Å)", "B4": "3 B (2 at 1.83 and 1 at 1.93 Å), 2 Cr at 2.33 Å and 4 Nd (2 at 2.77 and 2 at 2.80 Å)"}, "lowest_mixture_of_other_formulas": [{"formula": "Nd2B5", "space_group": "C2/c", "share_of_atoms": 0.389, "formation_energy_eV_per_atom": -0.579, "structure_is_from": "the Materials Project"}, {"formula": "CrB", "space_group": "I4_1/amd", "share_of_atoms": 0.333, "formation_energy_eV_per_atom": -0.424, "structure_is_from": "the Materials Project"}, {"formula": "NdB4", "space_group": "P4/mbm", "share_of_atoms": 0.278, "formation_energy_eV_per_atom": -0.63, "structure_is_from": "the Materials Project"}], "energy_above_that_mixture_meV_per_atom": -27}, "notes_on_the_results": {"notes": ["The formation energy is relative to double hcp Nd, antiferromagnetic bcc Cr and α-rhombohedral B.", "The relaxed crystal is itself among the listed phases, one from the Materials Project, and the Materials Project or the COD lists a sample in its space group.", "It has no gap, as the valence and conduction bands overlap, by at least 0.25 eV."]}, "run_times": {"relaxation_and_ground_state": ["The learned potential PET-OMat, first guess at the structure, which DFT may not use (24 atoms): 16 s on 4 vCPUs (AMD EPYC).", "Our DFT code, r²SCAN single point, 2 runs (24 atoms, spin-polarised): 13 s (48 k-points) and 18 s (32 k-points) on 4 vCPUs (AMD EPYC).", "Our DFT code, r²SCAN single point, 25 runs: from 7 s (24 atoms, 180 k-points, light settings) to 74 s (48 atoms, 108 k-points, spin-polarised, light settings) on 16 vCPUs, summing to 12 min.", "Our DFT code, r²SCAN relaxation (24 atoms, 162 k-points, spin-polarised, 6 steps): 4 s on one H100 GPU.", "Our DFT code, r²SCAN relaxation, 7 runs (spin-polarised): from 16 s (24 atoms, 162 k-points, 6 steps) to 72 s (48 atoms, 90 k-points, 7 steps) on 16 vCPUs (AMD EPYC), summing to 4.8 min.", "Our DFT code, r²SCAN single point with band energies, 2 runs (24 atoms, 360 k-points, spin-polarised): 44 s (bands at 17 k-points) and 67 s (bands at 179 k-points) on 16 vCPUs (AMD EPYC).", "Together these used 4.9 vCPU-hours and 4 s of an H100."]}}